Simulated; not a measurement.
{"formula": "CsNH2SO3", "space_group": "P2_1/c", "property": "surface energy and band edges", "of": {"face": "(0 0 1)", "termination": "half a plane of H, with HO at 0.56 Å beneath it as cut"}, "method": {"name": "r²SCAN on a slab, with HSE06 for the band edges that are marked so", "program": "dft", "known_error": "In our tests on ten faces, ionisation energies were on average 0.4 eV off in HSE06 and 0.8 in r²SCAN, and up to 1.1 and 1.7 too low (MgO), and seven faces' affinities 0.3 and 0.4 eV off on average, and up to 0.9 and 1.2; the surface energy is untested."}, "notes": ["The band edges are the crystal's own, and leave out the face's states in the gap.", "The cut leaves half of one plane on each side, and a face that ends in a whole plane can have very different values.", "The slab is bare and stoichiometric. A learned potential (PET-OMat) chose its cut and starting positions, from which r²SCAN relaxed it, with its middle held. A reconstruction may have been missed.", "The remaining notes are on the crystal's structure and ground state.", "The gap in r²SCAN is typically 20 to 30% too narrow, by our tests."], "caution": "Some of these results are doubtful; see the notes after them.", "structure": {"cell": {"a": 8.231, "b": 7.61, "c": 8.431, "beta": 116.14}, "sites": [["Cs", "4e", 0.1846, 0.1449, 0.4433], ["N", "4e", 0.3573, 0.5325, 0.6443], ["H", "4e", 0.3663, 0.6084, 0.7481], ["H", "4e", 0.4841, 0.0104, 0.1693], ["S", "4e", 0.277, 0.6509, 0.4605], ["O", "4e", 0.105, 0.7209, 0.4431], ["O", "4e", 0.2581, 0.525, 0.3218], ["O", "4e", 0.4064, 0.7089, 0.9764]], "relaxed_in": "r²SCAN", "starting_structure": "a measured one from the Crystallography Open Database", "slab": {"atoms": 96, "thickness_A": 22.7, "surface_cell": {"a": 7.61, "b": 8.23, "gamma": 90.0}}}, "values": {"surface_energy_J_per_m2": 0.15, "ionisation_energy_eV": 6.2, "electron_affinity_eV": 0.23, "ionisation_energy_hse06_eV": 7.02, "electron_affinity_hse06_eV": -0.02, "filled_surface_states_above_valence_top_eV": 0.16, "tensile_surface_stress_averaged_over_directions_N_per_m": 0.2, "outer_atoms_move_out_from_slab_middle_A": {"H": 0.04}}, "ground_state": {"method": "r²SCAN", "program": "dft", "energy_above_hull_meV_per_atom": 60, "magnetic_order": "none"}, "notes_on_the_results": {"notes": ["The face is weakly bound and r²SCAN lacks long-range dispersion forces, so its surface energy may be too low.", "The cut breaks 9.6 Cs–O (3.13 to 3.45 Å) bonds per nm², besides 3.2 Cs–N (3.65 Å) contacts and 3.2 H···O (1.96 Å) hydrogen bonds, for the two new faces together.", "The remaining notes are on the crystal's structure and ground state.", "Learned potentials relaxed some other structures of this formula and put them higher, and DFT didn't calculate them, so one may still be lower."]}, "run_times": {"this_property": ["The learned potential PET-OMat, first guess at the structure, which DFT may not use (32 atoms): 8 s on 4 vCPUs (Intel Xeon).", "The learned potential PET-OMat, screening and relaxations of candidate slabs, 3 runs (at most 128 atoms): from 3.2 min (1 face) to 15 min (13 faces) on 16 vCPUs, summing to 22 min.", "r²SCAN relaxation in a fixed cell, 8 runs (6 k-points, cell with vacuum): from 33 s (64 atoms, 6 steps) to 3.2 min (96 atoms, 7 steps) on 16 vCPUs (Intel Xeon), summing to 12 min.", "r²SCAN single point, 15 runs: from 9 s (32 atoms, 36 k-points) to 99 s (160 atoms, 6 k-points, cell with vacuum) on 16 vCPUs (Intel Xeon), summing to 7.9 min.", "r²SCAN single point with band energies, 4 runs (cell with vacuum): from 59 s (96 atoms, 9 k-points, bands at 16 k-points) to 6.2 min (160 atoms, 6 k-points, bands at 14 k-points) on 16 vCPUs (Intel Xeon), summing to 11 min.", "r²SCAN single point with band energies (32 atoms, 20 k-points, bands at 1 k-point): 24 s on 4 vCPUs (Intel Xeon).", "HSE06 single point with band energies (32 atoms, 20 k-points, bands at 1 k-point): 34 s on 16 vCPUs (Intel Xeon).", "HSE06 single point, 4 runs (cell with vacuum): from 42 s to 2.2 min (both of those: 64 atoms, 4 k-points) on 16 vCPUs (Intel Xeon), summing to 6.7 min.", "Together these used 16 vCPU-hours.", "These runs were for 4 cuts of its faces together."]}}